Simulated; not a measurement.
{"formula": "Pd4Pt5", "space_group": "Immm", "property": "orbital make-up of the electronic states", "method": {"name": "r²SCAN, with Löwdin's projections of the states", "program": "our DFT code", "known_error": "In our tests on 61 crystals, our DFT code and VASP agreed within 0.05 eV on a centre and 1 point on a share nine times in ten, but another choice of orbitals often changes a share by 10 to 60% of itself, and typically moves a centre by 0.1 eV, or by 0.3 for an early metal's d and 0.7 for a metal's p."}, "notes": ["Our DFT code projects the states on free atoms' orbitals, made orthogonal by Löwdin's method, and our own script averages over energy, so counts and shares are approximate.", "A shell's centre is the mean energy of the middle 80% of its filled states, over all its element's atoms, and its marks are the means around their 10% and 90% points. Its count includes its share of the bonds, so a formally empty shell has one too.", "Energies are from the Fermi level, and states are counted down to −12 eV. A shell may have gaps between its marks, so its centre is a mean and needn't be a level. Weight in a distant band can pull a mark far out, and the centre too.", "Densities of states are of both spins, and are converged to about 5%, except beside narrow peaks and in dips. Those at the Fermi level are averaged over about 0.1 eV, so beside a steep edge they take in its tail.", "The rest of the states lies in shells that aren't named, such as most elements' outer s, or in no orbital, as between the atoms. Most metals' empty p shells aren't projected on, so their neighbours' counts and shares take in part of that weight.", "These states are calculated without spin–orbit coupling, which would split Pt 5d."], "caution": "The crystal's structure or ground state is in some doubt; see the notes after the results.", "values": {"filled_shells": {"Pd 4d": {"electrons_per_atom": 9.2, "centre_eV": -2.71, "lower_mark_eV": -5.1, "upper_mark_eV": -0.5}, "Pt 5d": {"electrons_per_atom": 8.9, "centre_eV": -3.29, "lower_mark_eV": -5.8, "upper_mark_eV": -0.6}}, "states_at_the_fermi_level_per_eV_per_atom": 1.86, "mean_states_per_eV_per_atom_in_ranges_from_the_fermi_level": {"−1.5 to 0 eV": 1.5, "−0.3 to 0 eV": 1.73, "0 to 0.3 eV": 1.29, "0 to 1.5 eV": 0.53}, "shares_at_the_fermi_level_percent": {"Pt 5d": 53, "Pd 4d": 43, "the rest": 4}, "states_at_the_fermi_level_per_eV_per_atom_of_its_element": {"Pd 4d": 1.79, "Pt 5d": 1.77}}, "structure": {"cell": {"a": 2.766, "b": 8.345, "c": 11.771}, "sites": [["Pd", "4g", 0, 0.3348, 0], ["Pd", "4i", 0, 0, 0.3347], ["Pt", "2a", 0, 0, 0], ["Pt", "8l", 0, 0.3322, 0.3328]], "relaxed_in": "r²SCAN", "starting_structure": "a calculated one from the Alexandria database"}, "ground_state": {"method": "r²SCAN", "program": "our DFT code", "energy_above_hull_meV_per_atom": 12, "magnetic_order": "ferromagnetic", "kind_of_order_is_decided_in_this_method": false}, "notes_on_the_results": {"notes": ["Within 1.5 eV of the Fermi level the density of states, per eV and atom and averaged over about 0.1 eV, is highest (1.86) at −0.30 eV. Within 1.5 eV of the Fermi level it is lowest (0.24) at +1.10 eV.", "The remaining notes are on the crystal's structure and ground state.", "The magnetic order is undecided, since the lowest states are too close to rank with confidence. DFT often gives a metal weak moments that the real one lacks, so this one's may not be real.", "Spin–orbit coupling takes the ground state's largest spin moment from 0.30 to 0.12 μB."]}, "run_times": {"this_property": ["Our DFT code, r²SCAN single point with density of states, 2 runs (18 atoms, 1,200-point k-mesh for the density of states, spin-polarised): 10 min (175 k-points) and 11 min (640 k-points) on 16 vCPUs (AMD EPYC)."]}}